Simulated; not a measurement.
{"formula": "ZrMoO5", "space_group": "C2/c", "property": "lattice thermal conductivity", "of": {"temperature_K": 300}, "method": {"name": "harmonic phonons by finite displacements in r²SCAN", "program": "Our DFT code for the forces and phonopy 4.13 for the interpolation, with our own scripts for the force constants and sums", "known_error": "In our tests of r²SCAN, 11 of 136 crystals with a measured structure had an imaginary mode, and in 7 crystals whose lowest mode was at 20i to 73i cm⁻¹, VASP's lay within 9 cm⁻¹ of it."}, "notes": ["Wavevectors q are in the reciprocal axes of the conventional cell.", "The remaining notes are on the crystal's structure and ground state.", "The gap in r²SCAN is typically 20 to 30% too narrow, by our tests."], "values": {"conductivity_W_per_m_K": null}, "structure": {"cell": {"a": 8.261, "b": 8.178, "c": 7.812, "beta": 119.01}, "sites": [["Zr", "4a", 0, 0, 0], ["Mo", "4e", 0, 0.385, 0.25], ["O", "4e", 0, 0.9515, 0.25], ["O", "8f", -0.0128, 0.2568, 0.062], ["O", "8f", 0.2016, 0.5059, 0.3435]], "relaxed_in": "r²SCAN", "starting_structure": "a calculated one from the Alexandria database"}, "ground_state": {"method": "r²SCAN", "program": "our DFT code", "energy_above_hull_meV_per_atom": 88, "magnetic_order": "none"}, "notes_on_the_results": {"notes": ["No conductivity was calculated, since the Boltzmann equation needs every phonon to be real.", "There are imaginary modes at 1 of the 6 wavevectors that were calculated. The lowest calculated mode is 17i cm⁻¹ at q = (1/2, 1/2, 0). It has 40% of its kinetic energy on Zr, 38% on O and 21% on Mo. O moves furthest. So the crystal would probably distort at 0 K, unless zero-point motion prevents it. Heat can make such a structure stable, which harmonic phonons can't show. The interpolation between the waves goes down to 32i cm⁻¹, which may be its own error."]}, "run_times": {"this_property": ["Our DFT code, r²SCAN single point (14 atoms, 128 k-points): 15 s on 4 vCPUs (AMD EPYC).", "Our DFT code, r²SCAN single point, 106 runs: from 10 s (14 atoms, 128 k-points) to 41 s (28 atoms, 64 k-points) on 16 vCPUs (AMD EPYC), summing to 36 min.", "Our DFT code, r²SCAN DFPT permittivity and Born charges with their ground state (14 atoms, 64 k-points, further k-points of its own for the field's response): 24 s on 16 vCPUs (AMD EPYC).", "phonopy, phonon spectrum and thermal properties from given force constants (14 atoms): 12 s on 4 vCPUs (Intel Xeon).", "phonopy, phonon density of states from given force constants (14 atoms): 5 s on 4 vCPUs (Intel Xeon).", "Together these used 9.6 vCPU-hours."]}}